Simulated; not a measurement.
{"formula": "Cr2GeVTe6", "space_group": "R3", "property": "relaxed structure and formation energy", "method": {"name": "r²SCAN+rVV10", "program": "dft"}, "notes": ["A learned potential took the relaxation's first steps, and DFT finished it. No distortion of lower symmetry was looked for, except any that an order of spins or orbitals brings, so the crystal may be unstable against one.", "The values with spin–orbit coupling rest on a further run, with no atom moved and the spins started along c. All the others leave it out.", "The hull is built from a list of measured and predicted phases of these elements, in the same method. Most of those were relaxed by a learned potential and then loosely by DFT, which in a few left the potential's cell as it was.", "In our tests the cohesive energies of 22 transition metals missed by 0.4 eV per atom on average, and a compound carries its elements' errors in proportion.", "The states at the Fermi level are averaged over about 0.1 eV.", "A label such as Cr1 counts that element's sites, in the structure's order.", "Our list of phases has no other structure of this formula, so none was compared.", "r²SCAN+rVV10 can give a metal moments that are too large, or that the real one lacks, and can choose the wrong order."], "structure": {"cell": {"a": 7.007, "c": 18.335}, "sites": [["Cr", "3a", 0, 0, 0], ["Cr", "3a", 0, 0, 0.4986], ["Ge", "3a", 0, 0, 0.1895], ["V", "3a", 0, 0, 0.6845], ["Te", "9b", 0.0042, 0.6829, 0.0903], ["Te", "9b", 0.017, 0.367, 0.2601]], "relaxed_in": "r²SCAN+rVV10", "before_relaxation": {"source": "a calculated one from the Alexandria database", "space_group": "R3", "cell": {"a": 7.066, "c": 18.18}, "sites": [["Cr", "3a", 0, 0, 0], ["Cr", "3a", 0, 0, 0.4998], ["Ge", "3a", 0, 0, 0.1858], ["V", "3a", 0, 0, 0.6799], ["Te", "9b", 0.0045, 0.6777, 0.0884], ["Te", "9b", 0.0135, 0.3682, 0.2591]]}}, "values": {"formation_energy_eV_per_atom": -0.31, "energy_above_hull_meV_per_atom": 109, "cohesive_energy_eV_per_atom": 3.46, "band_gap_eV": 0.0, "states_at_fermi_level_per_eV_per_atom": 0.37, "unenhanced_sommerfeld_coefficient_mJ_per_K2_per_mol_of_atoms": 0.86, "density_g_per_cm3": 6.35, "volume_Å3_per_atom": 25.98, "magnetic_order": "ferromagnetic", "kind_of_order_is_decided_in_this_method": true, "net_moment_μB_per_formula_unit": 7.44, "formation_energy_with_spin_orbit_eV_per_atom": -0.306, "band_gap_with_spin_orbit_eV": 0.0, "states_at_fermi_level_with_spin_orbit_per_eV_per_atom": 0.39, "dimensions_of_bonding": 3, "is_polar": true, "nearest_neighbours_Å": {"Cr–Te": 2.7, "V–Te": 2.73, "Ge–Te": 2.83}, "neighbours": {"Cr1": "6 Te (3 at 2.70 and 3 at 2.78 Å) [CrTe₆ octahedron, angles 84 to 97°]", "Cr2": "6 Te (3 at 2.74 and 3 at 2.77 Å) [CrTe₆ octahedron, angles 85 to 97°]", "Ge": "6 Te (3 at 2.83 and 3 at 2.88 Å) [GeTe₆ octahedron, angles 84 to 101°]", "V": "6 Te (3 at 2.73 and 3 at 2.75 Å) [VTe₆ octahedron, angles 84 to 99°]", "Te1": "2 Cr at 2.74 and 2.78 Å, 1 V at 2.75 Å and 1 Ge at 2.88 Å", "Te2": "2 Cr at 2.70 and 2.77 Å, 1 V at 2.73 Å and 1 Ge at 2.83 Å"}, "shortest_distances_of_other_pairs_Å": {"Cr–V": 3.41, "Cr–Ge": 3.47}, "lowest_mixture_of_other_formulas": [{"formula": "CrGeTe3", "space_group": "R-3", "share_of_atoms": 0.4, "formation_energy_eV_per_atom": -0.301, "structure_is_from": "the Materials Project"}, {"formula": "Cr3VTe6", "space_group": "R-3", "share_of_atoms": 0.4, "formation_energy_eV_per_atom": -0.499, "structure_is_from": "our own calculations"}, {"formula": "VTe2", "space_group": "Pa-3", "share_of_atoms": 0.18, "formation_energy_eV_per_atom": -0.547, "structure_is_by_analogy": true}, {"formula": "Ge", "share_of_atoms": 0.02}], "energy_above_that_mixture_meV_per_atom": 109}, "notes_on_the_results": {"notes": ["Through its 6 Te, Cr1 shares a face with 1 Ge, edges with 3 V, and corners with 6 Cr (Cr–Te–Cr 133 to 136°) and 3 Ge. Through its 6 Te, Cr2 shares a face with 1 V, edges with 3 Ge, and corners with 6 Cr (Cr–Te–Cr 133 to 136°) and 3 V. Through its 6 Te, Ge shares a face with 1 Cr, edges with 3 Cr, and corners with 3 Cr and 6 V. Through its 6 Te, V shares a face with 1 Cr, edges with 3 Cr, and corners with 3 Cr and 6 Ge.", "The formation energy is relative to antiferromagnetic bcc Cr, diamond Ge, bcc V and trigonal Te."], "on_the_method": {"known_error": "On compounds with a large volume per atom in our tests, it missed measured formation enthalpies by 0.06 eV per atom and volumes by 1.7% on average. Its competing phases and elements may have used any of our builds. Put on one zero, their energies agreed within 0.13 meV per atom in nine of ten, but about one magnetic run in fifty ended in another state."}}, "run_times": {"relaxation_and_ground_state": ["The learned potential PET-OMat, first guess at the structure, which DFT may not use (10 atoms): 7 s on 4 vCPUs (AMD EPYC).", "r²SCAN+rVV10 single point (10 atoms, 50 k-points, spin-polarised): 18 s on 4 vCPUs (AMD EPYC).", "r²SCAN+rVV10 single point, 22 runs (spin-polarised): from 12 s (10 atoms, 6×6×6 k-mesh, light settings) to 1.9 min (40 atoms, 64 k-points, light settings) on 16 vCPUs, summing to 14 min.", "r²SCAN+rVV10 relaxation, 4 runs (spin-polarised): from 33 s (10 atoms, 162 k-points, 7 steps) to 4.1 min (20 atoms, 72 k-points, 12 steps) on 16 vCPUs (AMD EPYC), summing to 6.6 min.", "r²SCAN+rVV10 single point with band energies (10 atoms, 7×7×7 k-mesh, bands at 172 k-points, spin-polarised): 57 s on 16 vCPUs (AMD EPYC).", "r²SCAN+rVV10 single point with density of states (10 atoms, 4×4×4 k-mesh, 8×8×8 k-mesh for the density of states, spin-polarised): 27 s on 16 vCPUs (AMD EPYC).", "r²SCAN+rVV10+SOC single point with density of states (10 atoms, 4×4×4 k-mesh, 8×8×8 k-mesh for the density of states): 65 s on 16 vCPUs (AMD EPYC).", "Together these used 6.2 vCPU-hours."]}}